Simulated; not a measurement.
{"formula": "K3TiV2O8", "space_group": "C2/m", "property": "relaxed structure and formation energy", "method": {"name": "r²SCAN+U (U = 1.4 eV on Ti and 1 eV on V)", "program": "dft", "known_error": "On oxides and halides with a U in our tests, it missed measured formation enthalpies by 0.03 eV per atom and volumes by 1% on average. Its competing phases and elements may have used any of our builds. Put on one zero, their energies agreed within 0.13 meV per atom in nine of ten, but about one magnetic run in fifty ended in another state."}, "notes": ["A learned potential took the relaxation's first steps, and DFT finished it. No distortion of lower symmetry was looked for, except any that an order of spins or orbitals brings, so the crystal may be unstable against one.", "The hull is built from a list of measured and predicted phases of these elements, in the same method. Most of those were relaxed by a learned potential and then loosely by DFT, which in a few left the potential's cell as it was.", "The energies of the metals with a U, and of O₂, F₂ and Cl₂, each have a shift that is fitted to measured formation enthalpies.", "A label such as K1 counts that element's sites, in the structure's order.", "The formation energy is relative to bcc K, Ti's fitted energy, V's fitted energy and O₂'s fitted energy.", "Our list of phases has no other structure of this formula, so none was compared.", "Its gap is called direct or indirect in the zone of the magnetic cell, which is twice as large as the crystal's primitive cell and folds its bands.", "In our tests on six oxides and oxyhalides of Ti or V with one d electron, the gap in r²SCAN with a U was 0.1 to 0.7 eV too narrow in three, but about 0.8 too wide in the three whose measured gaps are only 0.1 to 0.2 eV.", "r²SCAN+U can choose the wrong magnetic order, or give one to a crystal that really has none.", "A U can give moments to a compound with one d electron that really has none, as it does the metal SrVO₃, and VO₂, whose ions really pair.", "With a U, an order of the d orbitals can distort a crystal far more than it really does."], "caution": "Some of these results are doubtful; see the notes after them.", "values": {"formation_energy_eV_per_atom": -2.579, "energy_above_hull_meV_per_atom": 31, "band_gap_eV": 0.7, "gap_is_direct": false, "least_direct_gap_eV": 0.88, "density_g_per_cm3": 3.18, "volume_Å3_per_atom": 14.75, "magnetic_order": "antiferromagnetic", "kind_of_order_is_decided_in_this_method": true, "net_moment_μB_per_formula_unit": 0.0, "dimensions_of_bonding": 3, "is_polar": false, "nearest_neighbours_Å": {"V–O": 1.65, "Ti–O": 2.04, "K–O": 2.57}, "neighbours": {"K1": "12 O at 2.95 to 3.29 Å", "K2": "10 O at 2.57 to 3.07 Å", "Ti": "6 O (4 at 2.04 and 2 at 2.06 Å) [TiO₆ octahedron]", "V": "4 O (1 at 1.65, 1 at 1.73 and 2 at 1.74 Å) [VO₄ tetrahedron]", "O1 and O3": "1 V at 1.73 to 1.74 Å, 1 Ti at 2.04 to 2.06 Å (V–O–Ti 163 to 167°) and 4 K at 2.83 to 3.07 Å", "O2": "1 V at 1.65 Å and 4 K (1 at 2.57, 2 at 3.28 and 1 at 3.29 Å)"}, "shortest_distances_of_other_pairs_Å": {"K–V": 3.18, "K–Ti": 3.54, "Ti–V": 3.74}, "lowest_mixture_of_other_formulas": [{"formula": "K4V2O7", "space_group": "C2/m", "share_of_atoms": 0.387, "formation_energy_eV_per_atom": -2.389, "structure_is_from": "the Materials Project"}, {"formula": "K3V3O8", "space_group": "P-3m1", "share_of_atoms": 0.333, "formation_energy_eV_per_atom": -2.451, "structure_is_from": "the Materials Project"}, {"formula": "K2Ti6O13", "space_group": "C2/m", "share_of_atoms": 0.25, "formation_energy_eV_per_atom": -3.176, "structure_is_from": "the Materials Project"}, {"formula": "V2O3", "space_group": "C2/c", "share_of_atoms": 0.03, "formation_energy_eV_per_atom": -2.517, "structure_is_from": "the Materials Project"}], "energy_above_that_mixture_meV_per_atom": 31}, "structure": {"cell": {"a": 9.877, "b": 5.648, "c": 7.403, "beta": 90.46}, "sites": [["K", "2a", 0, 0, 0], ["K", "4i", 0.3324, 0, 0.3162], ["Ti", "2c", 0, 0, 0.5], ["V", "4i", 0.3355, 0, 0.7464], ["O", "4i", 0.1724, 0, 0.6583], ["O", "4i", 0.332, 0, 0.9686], ["O", "8j", 0.0808, 0.2496, 0.3341]], "relaxed_in": "r²SCAN+U (U = 1.4 eV on Ti and 1 eV on V)", "before_relaxation": {"source": "a calculated one from the Alexandria database", "space_group": "P-3m1", "cell": {"a": 5.735, "c": 7.541}, "sites": [["K", "1a", 0, 0, 0], ["K", "2d", "1/3", "2/3", 0.3097], ["Ti", "1b", 0, 0, 0.5], ["V", "2d", "1/3", "2/3", 0.74], ["O", "2d", "1/3", "2/3", 0.9633], ["O", "6i", 0.1651, 0.8349, 0.655]]}}, "notes_on_the_results": {"notes": ["The crystal's structure is within 0.1 Å of space group P-3m1.", "The crystal's relaxation began in space group P-3m1 with 14 atoms in the primitive cell, and didn't keep that symmetry.", "Through its 6 O, Ti shares corners with 6 V. Through its 4 O, V shares corners with 3 Ti. That count leaves out K.", "Occupations of the d shells' natural orbitals, out of 1 for each spin, with U = 1.4 eV on Ti and 1 eV on V: Ti, majority 0.87, 0.23, 0.21, 0.12, 0.11 and minority 0.21, 0.20, 0.11 × 2, 0.09; V, majority 0.37, 0.34 × 3, 0.29 and minority 0.37, 0.34 × 2, 0.30 × 2.", "The electrons with a U may settle in several states, and this is the lowest that a search found in this cell. The orbitals with a U have less symmetry than the starting structure, and the atoms were free to follow."]}, "run_times": {"relaxation_and_ground_state": ["The learned potential PET-OMat, first guess at the structure, which DFT may not use (14 atoms): 10 s on 4 vCPUs (AMD EPYC).", "r²SCAN+U single point, 2 runs (14 atoms, spin-polarised): 12 s (48 k-points) and 51 s (72 k-points, light settings) on 4 vCPUs.", "r²SCAN+U single point (28 atoms, 30 k-points, spin-polarised, light settings): 32 s on 16 vCPUs (Intel Xeon).", "r²SCAN+U search for the lowest filling of the orbitals, 3 runs (spin-polarised, light settings): from 33 s (28 atoms, 8 k-points) to 5.7 min (14 atoms, 18 k-points) on 4 vCPUs, summing to 7.4 min.", "r²SCAN+U single point, 13 runs: from 10 s (14 atoms, 48 k-points, spin-polarised) to 34 s (28 atoms, 18 k-points, spin-polarised, light settings) on 4 vCPUs, summing to 5.1 min.", "r²SCAN+U single point, 6 runs (spin-polarised): from 10 s (28 atoms, 36 k-points, light settings) to 32 s (14 atoms, 256 k-points) on 16 vCPUs, summing to 2.2 min.", "r²SCAN+U relaxation, 7 runs (14 atoms): from 14 s (90 k-points, 8 steps) to 75 s (240 k-points, spin-polarised, 11 steps) on 16 vCPUs (Intel Xeon), summing to 4.8 min.", "r²SCAN+U single point with band energies, 3 runs (28 atoms, 96 k-points, spin-polarised): from 33 s (bands at 10 k-points) to 96 s (bands at 30 k-points) on 16 vCPUs (Intel Xeon), summing to 3.5 min.", "Together these used 3.8 vCPU-hours."]}}